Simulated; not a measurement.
{"formula": "Y4NiIn3", "space_group": "P4/mmm", "property": "Bader charges", "method": {"name": "r²SCAN, with Bader's analysis of the density", "program": "our DFT code", "known_error": "In our tests on over 100 crystals, our DFT code's and VASP's mean charges of an element differed by 0.01 e in the median, and by about 0.3 e at most, in perchlorates, where our DFT code's match a calculation with all the electrons."}, "notes": ["Sites are numbered by element in the order of the structure's list, and are given only where an element's atoms differ by 0.05 e or more.", "A Bader charge is not an oxidation state: in a salt it's usually smaller, and in an alloy it also counts how the atoms share the space.", "Our own script averages the atoms' charges, and gives any maximum of the density on a bond between two like atoms of a non-metal or metalloid to those atoms.", "Electrons between the atoms, as in an electride, count as an atom's unless the density has a maximum there."], "caution": "The crystal's structure or ground state is in some doubt; see the notes after the results.", "values": {"mean_charges_e": {"Y": 1.42, "Ni": -1.69, "In": -1.33}, "charges_of_unlike_sites_e": {"Y1": 1.47, "Y2": 1.36}, "mean_basin_volumes_Å3": {"Y": 17.8, "Ni": 24.5, "In": 33.7}}, "structure": {"cell": {"a": 3.464, "c": 16.413}, "sites": [["Y", "2g", 0, 0, 0.0988], ["Y", "2g", 0, 0, 0.3663], ["Ni", "1c", 0.5, 0.5, 0], ["In", "1d", 0.5, 0.5, 0.5], ["In", "2h", 0.5, 0.5, 0.2342]], "relaxed_in": "r²SCAN", "starting_structure": "a calculated one from the Alexandria database"}, "ground_state": {"method": "r²SCAN", "program": "our DFT code", "energy_above_hull_meV_per_atom": 62, "magnetic_order": "antiferromagnetic", "kind_of_order_is_decided_in_this_method": false}, "notes_on_the_results": {"notes": ["The remaining notes are on the crystal's structure and ground state.", "The magnetic order is undecided, since the lowest states are too close to rank with confidence. DFT often gives a metal weak moments that the real one lacks, so this one's may not be real."]}, "run_times": {"this_property": ["Our DFT code, r²SCAN single point with Bader charges (16 atoms, 242 k-points, spin-polarised): 39 s on 16 vCPUs (AMD EPYC)."]}}